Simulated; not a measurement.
{"formula": "MnZrS3", "space_group": "P2_1/m", "property": "lattice thermal conductivity", "of": {"temperature_K": 600}, "method": {"name": "the phonons' Boltzmann equation with three-phonon, four-phonon and isotope scattering but none by spins, and wave-like tunnelling between branches, on forces from r²SCAN", "program": "The DFT code, phono3py 4.13 and FourPhonon 1.3, with our own scripts for the force constants", "known_error": "In our test of r²SCAN near 300 K on 7 crystals with such strongly damped phonons, it was typically a factor of 1.4 from the measured value, and mostly too low. None of those was a metal or a magnet, or held hydrogen."}, "notes": ["The crystal is taken as perfectly ordered, and any mixing of its elements on one kind of site, as in a solid solution, would usually lower the conductivity, and greatly if their masses differ widely.", "The conductivity is a mean over directions, for the perfect lattice as it is at 0 K, whether or not that survives to this temperature.", "The force constants were fitted to the forces in 70 randomly displaced supercells, with Born charges found by perturbation theory with PBEsol+U, on the crystal as relaxed in that, with a U of 3.9 eV on Mn.", "The forces are those of the antiferromagnetic state that was calculated, at 0 K. Heat that the spins carry is left out, and so is their scattering of phonons. That scattering would lower the lattice's part, above all where the spins are disordered. In our test at 300 K, MnF₂, MnO and MnTe, and NiO and Fe₂O₃ with a U, came out at 0.7 to 1.4 times their measured conductivities, but Cr₂O₃ at 3.4 times.", "The strongest bonds set the cubic forces' share, which says little of a loosely held atom.", "The carriers' medians are weighted by the heat that each mode carries, and that of the free path needn't be the product of the other two. These medians follow whichever modes still carry the heat, so more scattering can raise them.", "Branches are counted from the lowest at each wavevector.", "The phonons' mesh has 1,071 wavevectors, and a listed mode's share of the heat is that of all its equivalent wavevectors together. The modes nearest Γ also stand for the longer waves that the mesh misses, so their shares, and those of the lowest frequencies, depend on the mesh.", "Tunnelling between branches is in the conductivity, and is left out of the shares of the heat and of the medians.", "An element's sites are numbered in the order in which the structure lists them.", "The heat capacity and the diffusivity too are the vibrations' alone.", "Wavevectors q are in the reciprocal axes of the conventional cell.", "The remaining notes are on the crystal's structure and ground state.", "r²SCAN can choose the wrong magnetic order, or give one to a crystal that really has none."], "caution": "Some of these results are doubtful; see the notes after them.", "values": {"conductivity_W_per_m_K": 2.0, "conductivity_by_axis_W_per_m_K": {"a": 1.4, "b": 2.5, "c": 2.2}, "principal_conductivities_W_per_m_K": [1.3, 2.3, 2.5], "isotopically_pure_conductivity_W_per_m_K": 2.0, "conductivity_in_100_nm_grains_W_per_m_K": 1.7, "conductivity_by_axis_within_one_100_nm_grain_W_per_m_K": {"a": 1.1, "b": 2.1, "c": 1.9}, "frequency_below_which_heat_is_carried_in_100_nm_grains_cm-1": {"50%": 74, "90%": 198}, "percent_of_heat_by_the_lowest_three_branches_in_100_nm_grains": 65, "lattice_thermal_diffusivity_mm2_per_s": 0.95, "isochoric_heat_capacity_MJ_per_m3_K": 2.15, "heat_carriers": {"median_free_path_nm": 12, "median_speed_km_per_s": 3.0, "median_lifetime_ps": 3.6, "percent_of_heat_capacity_that_carries_half_the_heat": 0.76}, "frequency_below_which_heat_is_carried_cm-1": {"50%": 60, "90%": 177}, "percent_of_heat_by_frequency_cm-1": {"0 to 25": 11, "25 to 50": 26, "50 to 75": 23, "75 to 100": 12, "100 to 125": 6, "125 to 150": 7, "150 to 175": 5, "175 to 200": 3, "200 to 225": 1, "225 to 250": 1, "over 250": 5}, "percent_of_heat_by_branch": {"1": 23, "2": 24, "3": 25, "4": 2, "5": 1, "6": 2, "7 to 30": 23}, "modes_that_carry_the_most_heat": [{"branch": 3, "at": "q = (0, 1/17, 0)", "equivalent_wavevectors": 2, "frequency_cm-1": 35, "speed_km_per_s": 6.4, "lifetime_ps": 16, "percent_of_heat": 2.7}, {"branch": 1, "at": "q = (1/9, 0, 0)", "equivalent_wavevectors": 2, "frequency_cm-1": 15, "speed_km_per_s": 2.9, "lifetime_ps": 83, "percent_of_heat": 2.7}, {"branch": 2, "at": "q = (1/9, 1/17, 0)", "equivalent_wavevectors": 4, "frequency_cm-1": 26, "speed_km_per_s": 3.4, "lifetime_ps": 30, "percent_of_heat": 2.5}, {"branch": 3, "at": "q = (1/9, 0, 0)", "equivalent_wavevectors": 2, "frequency_cm-1": 29, "speed_km_per_s": 5.5, "lifetime_ps": 20, "percent_of_heat": 2.4}, {"branch": 3, "at": "q = (0, 1/17, 1/7)", "equivalent_wavevectors": 4, "frequency_cm-1": 53, "speed_km_per_s": 6.0, "lifetime_ps": 8.0, "percent_of_heat": 2.3}, {"branch": 1, "at": "q = (1/9, 1/17, 0)", "equivalent_wavevectors": 4, "frequency_cm-1": 23, "speed_km_per_s": 3.2, "lifetime_ps": 28, "percent_of_heat": 2.1}, {"branch": 3, "at": "q = (0, 0, 1/7)", "equivalent_wavevectors": 2, "frequency_cm-1": 41, "speed_km_per_s": 6.3, "lifetime_ps": 9.6, "percent_of_heat": 2.0}, {"branch": 2, "at": "q = (0, 0, 1/7)", "equivalent_wavevectors": 2, "frequency_cm-1": 22, "speed_km_per_s": 3.3, "lifetime_ps": 31, "percent_of_heat": 1.8}], "heat_capacity_weighted_anharmonic_linewidth_percent_of_frequency": 4.9, "cubic_forces_at_classical_thermal_displacements_percent_of_harmonic": 22, "four_phonon_percent_of_heat_carrying_phonons_scattering": 11, "tunnelling_percent_of_conductivity": 18}, "structure": {"cell": {"a": 7.196, "b": 3.608, "c": 7.27, "beta": 95.43}, "sites": [["Mn", "2e", 0.1321, 0.25, 0.1737], ["Zr", "2e", 0.6193, 0.25, 0.2649], ["S", "2e", 0.1161, 0.25, 0.8229], ["S", "2e", 0.32, 0.25, 0.4756], ["S", "2e", 0.6209, 0.25, 0.8861]], "relaxed_in": "r²SCAN", "starting_structure": "a calculated one from the Alexandria database"}, "ground_state": {"method": "r²SCAN", "program": "dft", "energy_above_hull_meV_per_atom": 63, "magnetic_order": "antiferromagnetic"}, "notes_on_the_results": {"notes": ["The direction of the lowest principal value lies 14° from the normal to b and c.", "The conductivity would be 11% higher without four-phonon scattering, and unchanged in the relaxation-time approximation.", "Our own correction for the longest sound waves, which phono3py's mesh samples poorly, gives 10% of the conductivity.", "The grains' walls are taken to scatter every phonon. The conductivity in grains includes 0.36 W/(m K) of tunnelling, which was calculated again with the walls' scattering added to the modes' widths. The values by axis within one grain include tunnelling.", "Tunnelling isn't calculated again for the mean values without four-phonon scattering and with one isotope of each element, but is held at 0.36 W/(m K).", "By the fitted force constants, the lowest optical mode at Γ is 93 cm⁻¹, moving the atoms mostly along b, with 83% of its kinetic energy on Mn; and the lowest mode of the waves that double the cell, at q = (1/2, 0, 0), is 49 cm⁻¹, moving the atoms mostly along c, with 41% of its kinetic energy on Zr, 38% on S (15% on S3 and 12% on S2) and 21% on Mn. A mode can be low because its atoms are heavy, so these shares needn't show which atom is held most loosely.", "At 600 K its phonons are strongly damped. Heat then also shifts their frequencies, which is left out, and can change the value by a third or more.", "A separate calculation of its harmonic spectrum, by frozen waves, found no imaginary mode at its own wavevectors.", "The remaining notes are on the crystal's structure and ground state.", "Without a U, the gap in r²SCAN of a compound with moments on an open d shell can be several times too narrow."]}, "run_times": {"this_property": ["Drawing of randomly displaced supercells: 2 s on 4 vCPUs (AMD EPYC).", "r²SCAN single point, 74 runs (spin-polarised): from 18 s (60 atoms, 2×2×2 k-mesh) to 2.0 min (100 atoms, 18 k-points) on 16 vCPUs, summing to 56 min.", "PBEsol+U single point (20 atoms, 30 k-points, spin-polarised): 16 s on 4 vCPUs (AMD EPYC).", "PBEsol+U single point, 2 runs (20 atoms, spin-polarised): 13 s (108 k-points) and 17 s (128 k-points) on 16 vCPUs (AMD EPYC).", "PBEsol+U relaxation (20 atoms, 56 k-points, spin-polarised, 5 steps): 10 s on 16 vCPUs (AMD EPYC).", "PBEsol+U single point with band energies, 3 runs (20 atoms, 108 k-points, spin-polarised): from 12 s (bands at 20 k-points) to 29 s (bands at 133 k-points) on 16 vCPUs (AMD EPYC), summing to 55 s.", "PBEsol+U DFPT permittivity and Born charges with their ground state (20 atoms, 108 k-points, further k-points of its own for the field's response, spin-polarised): 98 s on 16 vCPUs (AMD EPYC).", "phono3py and FourPhonon, phonon Boltzmann transport with three-phonon scattering and randomly sampled four-phonon processes, after a fit of force constants to given forces (10 atoms, 1,071 three-phonon q-points): 4.3 min on 16 vCPUs (Intel Xeon).", "Together these used 17 vCPU-hours."]}}